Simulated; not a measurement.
{"series": "recombinative desorption, as the cover of the other sites changes (reaction: H* + H* → H₂(g); crystal: Ge; face: (001)-2×1; strain: strained by −3.0% in its plane; at neighbouring atoms of two dimers in one row (Ge–H and Ge–H))", "what_changes": "the cover of the other sites", "about": "These values are gathered from the members' own records, and the series may have further members that aren't given here. A pair of members is compared in the methods that have both. The methods disagree on it if two put it in opposite orders, each by more than any stated margin, and it's otherwise too close to tell if one is within that margin. Signs are counted likewise. A percentage is null where the mean size is within the margin. Agreement between methods doesn't show that they're right.", "quantities": [{"quantity": "the barrier from the lowest earlier minimum on the surface to the saddle, in eV", "methods_and_checks": [{"for": ["H"], "about": "Plane-wave PAW DFT on slabs in the DFT code, with no zero-point terms. A learned potential proposed the structures, r²SCAN+rVV10 converged them, and any other method is a single point on those. This sort of step missed our check against measurements. Against 6 measured barriers to the desorption of H₂ from Si, Ge and diamond, and of HCl and HBr from Ge, with zero-point terms added and the lowest of our mechanisms for each, r²SCAN+rVV10 was off by 0.33 eV on average (15% of their mean size), and too high in 4. On the same structures the error was 0.34 eV (15%) in HSE06-D3(BJ), 0.43 eV (19%) in rev-vdW-DF2, 0.49 eV (21%) in RPBE. Of 8 differences over 0.3 eV between those cases, r²SCAN+rVV10 had the right sign in 8, and was off by 0.63 eV (39%) on average. Most of the references rest on desorption peaks with an assumed prefactor, and are uncertain by about 15%. The largest misses, on diamond, are each for one mechanism. RPBE has no dispersion term, so can put a state that dispersion binds, as it does a large adsorbed molecule, far too high. The methods' agreement is therefore also counted without it. A value “on a cluster” is a hybrid's on the slab, corrected to the named method on a cluster that is cut from it, and so isn't independent of that hybrid's."}, {"for": ["none"], "about": "Plane-wave PAW DFT on slabs in the DFT code, with no zero-point terms. A learned potential proposed the structures, r²SCAN+rVV10 converged them, and any other method is a single point on those. This sort of step missed our check against measurements. Against 6 measured barriers to the desorption of H₂ from Si, Ge and diamond, and of HCl and HBr from Ge, with zero-point terms added and the lowest of our mechanisms for each, r²SCAN+rVV10 was off by 0.33 eV on average (15% of their mean size), and too high in 4. On the same structures the error was 0.34 eV (15%) in HSE06-D3(BJ), 0.43 eV (19%) in rev-vdW-DF2, 0.49 eV (21%) in RPBE. Of 8 differences over 0.3 eV between those cases, r²SCAN+rVV10 had the right sign in 8, and was off by 0.63 eV (39%) on average. Most of the references rest on desorption peaks with an assumed prefactor, and are uncertain by about 15%. The largest misses, on diamond, are each for one mechanism. RPBE has no dispersion term, so can put a state that dispersion binds, as it does a large adsorbed molecule, far too high. The methods' agreement is therefore also counted without it."}], "members": [{"member": "H", "r²SCAN+rVV10": 1.66, "HSE06-D3(BJ)": 1.7, "rev-vdW-DF2": 1.26, "RPBE": 1.31}, {"member": "none", "note": "Its own record lists a doubt. The program warned of one of its states in HSE06-D3(BJ).", "r²SCAN+rVV10": 1.82, "HSE06-D3(BJ)": 1.97, "rev-vdW-DF2": 0.95, "RPBE": 0.92}], "agreement": {"margin": 0.03, "all methods but RPBE": {"on_each_member's_sign": {"agree": 2, "disagree": 0}, "on_each_pair's_order": {"agree": 0, "disagree": 1}}, "all methods": {"on_each_member's_sign": {"agree": 2, "disagree": 0}, "on_each_pair's_order": {"agree": 0, "disagree": 1}}, "HSE06-D3(BJ) against r²SCAN+rVV10": {"on_each_member's_sign": {"agree": 2, "disagree": 0}, "on_each_pair's_order": {"agree": 1, "disagree": 0}, "mean_difference": 0.095, "mean_absolute_difference_as_percent_of_the_mean_size": 5.5, "mean_absolute_difference_in_changes_between_members_as_percent_of_their_mean_size": 68.7}, "rev-vdW-DF2 against r²SCAN+rVV10": {"on_each_member's_sign": {"agree": 2, "disagree": 0}, "on_each_pair's_order": {"agree": 0, "disagree": 1}, "mean_difference": -0.635, "mean_absolute_difference_as_percent_of_the_mean_size": 36.5, "mean_absolute_difference_in_changes_between_members_as_percent_of_their_mean_size": 293.7}, "RPBE against r²SCAN+rVV10": {"on_each_member's_sign": {"agree": 2, "disagree": 0}, "on_each_pair's_order": {"agree": 0, "disagree": 1}, "mean_difference": -0.625, "mean_absolute_difference_as_percent_of_the_mean_size": 35.9, "mean_absolute_difference_in_changes_between_members_as_percent_of_their_mean_size": 343.7}}}, {"quantity": "the largest rise on the whole way from the reactants to the products, any desorption included, in eV", "methods_and_checks": [{"for": ["H"], "about": "Plane-wave PAW DFT on slabs in the DFT code, with no zero-point terms. A learned potential proposed the structures, r²SCAN+rVV10 converged them, and any other method is a single point on those. This sort of step missed our check against measurements. Against 6 measured barriers to the desorption of H₂ from Si, Ge and diamond, and of HCl and HBr from Ge, with zero-point terms added and the lowest of our mechanisms for each, r²SCAN+rVV10 was off by 0.33 eV on average (15% of their mean size), and too high in 4. On the same structures the error was 0.34 eV (15%) in HSE06-D3(BJ), 0.43 eV (19%) in rev-vdW-DF2, 0.49 eV (21%) in RPBE. Of 8 differences over 0.3 eV between those cases, r²SCAN+rVV10 had the right sign in 8, and was off by 0.63 eV (39%) on average. Most of the references rest on desorption peaks with an assumed prefactor, and are uncertain by about 15%. The largest misses, on diamond, are each for one mechanism. RPBE has no dispersion term, so can put a state that dispersion binds, as it does a large adsorbed molecule, far too high. The methods' agreement is therefore also counted without it. A value “on a cluster” is a hybrid's on the slab, corrected to the named method on a cluster that is cut from it, and so isn't independent of that hybrid's."}, {"for": ["none"], "about": "Plane-wave PAW DFT on slabs in the DFT code, with no zero-point terms. A learned potential proposed the structures, r²SCAN+rVV10 converged them, and any other method is a single point on those. This sort of step missed our check against measurements. Against 6 measured barriers to the desorption of H₂ from Si, Ge and diamond, and of HCl and HBr from Ge, with zero-point terms added and the lowest of our mechanisms for each, r²SCAN+rVV10 was off by 0.33 eV on average (15% of their mean size), and too high in 4. On the same structures the error was 0.34 eV (15%) in HSE06-D3(BJ), 0.43 eV (19%) in rev-vdW-DF2, 0.49 eV (21%) in RPBE. Of 8 differences over 0.3 eV between those cases, r²SCAN+rVV10 had the right sign in 8, and was off by 0.63 eV (39%) on average. Most of the references rest on desorption peaks with an assumed prefactor, and are uncertain by about 15%. The largest misses, on diamond, are each for one mechanism. RPBE has no dispersion term, so can put a state that dispersion binds, as it does a large adsorbed molecule, far too high. The methods' agreement is therefore also counted without it."}], "members": [{"member": "H", "r²SCAN+rVV10": 1.66, "HSE06-D3(BJ)": 1.7, "rev-vdW-DF2": 1.3, "RPBE": 1.32}, {"member": "none", "note": "Its own record lists a doubt. The program warned of one of its states in HSE06-D3(BJ).", "r²SCAN+rVV10": 1.82, "HSE06-D3(BJ)": 1.97, "rev-vdW-DF2": 0.95, "RPBE": 0.92}], "agreement": {"margin": 0.03, "all methods but RPBE": {"on_each_member's_sign": {"agree": 2, "disagree": 0}, "on_each_pair's_order": {"agree": 0, "disagree": 1}}, "all methods": {"on_each_member's_sign": {"agree": 2, "disagree": 0}, "on_each_pair's_order": {"agree": 0, "disagree": 1}}, "HSE06-D3(BJ) against r²SCAN+rVV10": {"on_each_member's_sign": {"agree": 2, "disagree": 0}, "on_each_pair's_order": {"agree": 1, "disagree": 0}, "mean_difference": 0.095, "mean_absolute_difference_as_percent_of_the_mean_size": 5.5, "mean_absolute_difference_in_changes_between_members_as_percent_of_their_mean_size": 68.7}, "rev-vdW-DF2 against r²SCAN+rVV10": {"on_each_member's_sign": {"agree": 2, "disagree": 0}, "on_each_pair's_order": {"agree": 0, "disagree": 1}, "mean_difference": -0.615, "mean_absolute_difference_as_percent_of_the_mean_size": 35.3, "mean_absolute_difference_in_changes_between_members_as_percent_of_their_mean_size": 318.7}, "RPBE against r²SCAN+rVV10": {"on_each_member's_sign": {"agree": 2, "disagree": 0}, "on_each_pair's_order": {"agree": 0, "disagree": 1}, "mean_difference": -0.62, "mean_absolute_difference_as_percent_of_the_mean_size": 35.6, "mean_absolute_difference_in_changes_between_members_as_percent_of_their_mean_size": 350.0}}}, {"quantity": "the reaction energy, in eV", "methods_and_checks": [{"for": ["H"], "about": "Plane-wave PAW DFT on slabs in the DFT code, with no zero-point terms. A learned potential proposed the structures, r²SCAN+rVV10 converged them, and any other method is a single point on those. This sort of step missed our check against measurements. Against 6 measured barriers to the desorption of H₂ from Si, Ge and diamond, and of HCl and HBr from Ge, with zero-point terms added and the lowest of our mechanisms for each, r²SCAN+rVV10 was off by 0.33 eV on average (15% of their mean size), and too high in 4. On the same structures the error was 0.34 eV (15%) in HSE06-D3(BJ), 0.43 eV (19%) in rev-vdW-DF2, 0.49 eV (21%) in RPBE. Of 8 differences over 0.3 eV between those cases, r²SCAN+rVV10 had the right sign in 8, and was off by 0.63 eV (39%) on average. Most of the references rest on desorption peaks with an assumed prefactor, and are uncertain by about 15%. The largest misses, on diamond, are each for one mechanism. RPBE has no dispersion term, so can put a state that dispersion binds, as it does a large adsorbed molecule, far too high. The methods' agreement is therefore also counted without it. A value “on a cluster” is a hybrid's on the slab, corrected to the named method on a cluster that is cut from it, and so isn't independent of that hybrid's."}, {"for": ["none"], "about": "Plane-wave PAW DFT on slabs in the DFT code, with no zero-point terms. A learned potential proposed the structures, r²SCAN+rVV10 converged them, and any other method is a single point on those. This sort of step missed our check against measurements. Against 6 measured barriers to the desorption of H₂ from Si, Ge and diamond, and of HCl and HBr from Ge, with zero-point terms added and the lowest of our mechanisms for each, r²SCAN+rVV10 was off by 0.33 eV on average (15% of their mean size), and too high in 4. On the same structures the error was 0.34 eV (15%) in HSE06-D3(BJ), 0.43 eV (19%) in rev-vdW-DF2, 0.49 eV (21%) in RPBE. Of 8 differences over 0.3 eV between those cases, r²SCAN+rVV10 had the right sign in 8, and was off by 0.63 eV (39%) on average. Most of the references rest on desorption peaks with an assumed prefactor, and are uncertain by about 15%. The largest misses, on diamond, are each for one mechanism. RPBE has no dispersion term, so can put a state that dispersion binds, as it does a large adsorbed molecule, far too high. The methods' agreement is therefore also counted without it."}], "members": [{"member": "H", "r²SCAN+rVV10": 1.65, "HSE06-D3(BJ)": 1.67, "rev-vdW-DF2": 1.16, "RPBE": 1.06, "ωB97M-V on a cluster": 1.79}, {"member": "none", "note": "Its own record lists a doubt.", "r²SCAN+rVV10": 0.83, "HSE06-D3(BJ)": 0.72, "rev-vdW-DF2": 0.27, "RPBE": 0.12}], "agreement": {"margin": 0.03, "all methods but RPBE and ωB97M-V on a cluster": {"on_each_member's_sign": {"agree": 2, "disagree": 0}, "on_each_pair's_order": {"agree": 1, "disagree": 0}}, "all methods": {"on_each_member's_sign": {"agree": 2, "disagree": 0}, "on_each_pair's_order": {"agree": 1, "disagree": 0}}, "HSE06-D3(BJ) against r²SCAN+rVV10": {"on_each_member's_sign": {"agree": 2, "disagree": 0}, "on_each_pair's_order": {"agree": 1, "disagree": 0}, "mean_difference": -0.045, "mean_absolute_difference_as_percent_of_the_mean_size": 5.2, "mean_absolute_difference_in_changes_between_members_as_percent_of_their_mean_size": 15.9}, "rev-vdW-DF2 against r²SCAN+rVV10": {"on_each_member's_sign": {"agree": 2, "disagree": 0}, "on_each_pair's_order": {"agree": 1, "disagree": 0}, "mean_difference": -0.525, "mean_absolute_difference_as_percent_of_the_mean_size": 42.3, "mean_absolute_difference_in_changes_between_members_as_percent_of_their_mean_size": 8.5}, "RPBE against r²SCAN+rVV10": {"on_each_member's_sign": {"agree": 2, "disagree": 0}, "on_each_pair's_order": {"agree": 1, "disagree": 0}, "mean_difference": -0.65, "mean_absolute_difference_as_percent_of_the_mean_size": 52.4, "mean_absolute_difference_in_changes_between_members_as_percent_of_their_mean_size": 14.6}}}]}